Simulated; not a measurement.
{"formula": "Ni4PdSe8", "space_group": "C2/m", "property": "band gap", "method": {"name": "HSE06, without phonons or spin–orbit coupling", "program": "dft", "known_error": "In our tests HSE06 closed several narrow gaps, of up to 0.3 eV, and an optical one of 0.75 eV. A zero can also be false where the real crystal has a lower symmetry."}, "notes": ["The calculation keeps the crystal's symmetry, so it could miss a gap that needs orbitals or charges to order, or atoms to pair."], "structure": {"cell": {"a": 11.122, "b": 7.123, "c": 8.254, "beta": 131.43}, "sites": [["Ni", "4g", 0, 0.2611, 0], ["Ni", "4i", 0.2595, 0, 0.5075], ["Pd", "2c", 0, 0, 0.5], ["Se", "4i", 0.0221, 0, 0.8338], ["Se", "4i", 0.4691, 0, 0.1694], ["Se", "8j", 0.222, 0.2518, 0.6712]], "relaxed_in": "r²SCAN", "starting_structure": "a calculated one from the Alexandria database"}, "values": {"band_gap_eV": 0.0}, "ground_state": {"method": "r²SCAN", "program": "dft", "energy_above_hull_meV_per_atom": 26, "band_gap_eV": 0.0, "magnetic_order": "none"}, "run_times": {"this_property": ["HSE06 single point with band energies (13 atoms, 4×4×4 k-mesh, bands at 8 k-points): 52 s on 16 vCPUs (AMD EPYC).", "HSE06 single point (13 atoms, 4×4×4 k-mesh): 33 s on 16 vCPUs (AMD EPYC).", "Together these used 23 vCPU-minutes."]}}